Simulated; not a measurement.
{"formula": "NaH3As2O7", "space_group": "C2/m", "property": "refractive index and optical absorption", "method": {"name": "r²SCAN by independent particles, moved to HSE06's gap, without excitons, local fields, phonons or spin–orbit coupling", "program": "dft", "known_error": "In our tests on 54 crystals with direct gaps over 1.2 eV, it missed the refractive index measured below the gap by 3% on average, while Abbe numbers were about a quarter too high, and absorption near the edge was often only half the measured."}, "notes": ["The remaining notes are on the crystal's structure and ground state.", "The gap in r²SCAN is typically 20 to 30% too narrow, by our tests."], "structure": {"cell": {"a": 11.501, "b": 9.271, "c": 6.007, "beta": 115.65}, "sites": [["Na", "4g", 0, 0.1784, 0], ["H", "4i", 0.319, 0, 0.6856], ["H", "8j", 0.1409, 0.1574, 0.5489], ["As", "4h", 0, 0.3482, 0.5], ["As", "4i", 0.2869, 0, 0.0511], ["O", "4i", 0.1508, 0, 0.072], ["O", "4i", 0.2463, 0, 0.737], ["O", "4i", 0.4105, 0, 0.5491], ["O", "8j", 0.0905, 0.2234, 0.4157], ["O", "8j", 0.1167, 0.3491, 0.8397]], "relaxed_in": "r²SCAN", "starting_structure": "a guess, made by putting other elements into another crystal's structure, and relaxing or resizing it with learned potentials"}, "values": {"refractive_index_at_long_wavelengths": 1.63, "electronic_permittivity": 2.65, "refractive_index_at_589_nm": 1.64, "refractive_index_at_589_nm_by_polarisation": {"along b": 1.64, "perpendicular to the ab plane": 1.64, "along a": 1.66}, "birefringence_at_long_wavelengths": 0.018, "birefringence_at_589_nm": 0.019, "abbe_number": 57, "onset_of_direct_absorption_at_1_per_μm_eV": 5.81, "onset_above_band_gap_eV": 0.29, "onset_of_direct_absorption_at_10_per_μm_eV": 6.66, "direct_absorption_at_589_nm_per_μm": 0, "efficiency_of_an_ideal_solar_cell_0.5_μm_thick_by_direct_absorption_percent": 0.0}, "ground_state": {"method": "r²SCAN", "program": "dft", "energy_above_hull_meV_per_atom": 0, "magnetic_order": "none"}, "notes_on_the_results": {"notes": ["Every transition is moved up by 1.27 eV, which makes the least direct gap 5.70 eV, as in HSE06. The band gap in HSE06 is 5.51 eV, and without phonons nothing is absorbed between the two.", "The transition across r²SCAN's least direct gap, at Γ, is weak: its Kane energy 2|p|²/m is 0.81 eV, as a mean over polarisations. That is summed over the 2 transitions within about 0.03 eV of the lowest. The first transition at that point whose mean Kane energy is 1 eV or more lies 0.48 eV higher.", "Some polarisation reaches 1 per μm at 5.71 eV, and at 6.17 eV all of them do, a spread of 0.46 eV. The first polarisation lies at 43° from c and the last at 17° from a, 89° apart.", "Up to 13 eV, the mean ε₂, smoothed by 0.1 eV, has peaks of 1.7 at 7.6 eV, 2.2 at 10.0 eV, 3.1 at 11.0 eV and 3.1 at 11.7 eV.", "The onsets share the error of HSE06's gap. In our tests on crystals other than halides to which it gave 4 to 6 eV, HSE06 missed 14 measured band gaps by 0.4 eV on average, nearly always too narrow, and 28 edges of absorption by as much, either way."]}, "run_times": {"this_property": ["HSE06 single point with band energies (26 atoms, 3×3×3 k-mesh, bands at 5 k-points): 14 s on 16 vCPUs (AMD EPYC).", "r²SCAN single point with independent-particle optics (26 atoms, 75 k-points, 152 bands, k·p interpolation between the k-points): 26 s on 16 vCPUs (AMD EPYC).", "r²SCAN single point with independent-particle optics (26 atoms, 75 k-points, 1 k-point for the optics, 42 empty bands): 8 s on 16 vCPUs (AMD EPYC).", "Together these used 13 vCPU-minutes."]}}